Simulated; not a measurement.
{"formula": "NbFeAs", "space_group": "Pnma", "property": "Raman spectrum", "method": {"name": "harmonic modes at Γ, from force constants by displacements in r²SCAN", "program": "The DFT code, with our own scripts for the modes and their symmetries", "known_error": "In our tests on 8 metals, half of 23 measured Raman lines were met within 2.1%, but three were 13 to 15% off."}, "notes": ["Only a few kinds of bond are examined in naming a mode's motion, so it may also stretch others.", "The lines' areas aren't calculated.", "The magnetic order has less symmetry than the atoms, and the modes are averaged over its domains, so any splitting that it causes is left out.", "Scattering by magnons is left out.", "The k-points can move a metal's low modes far: in our tests a denser mesh raised one by half in one metal, and made a large imaginary one real in another.", "The remaining notes are on the crystal's structure and ground state.", "r²SCAN puts the magnetic metals Cr, Fe and Co too low in energy beside many of their compounds, so one that has been made can seem unstable, most of all where that element is among its competing phases.", "r²SCAN can give a metal moments that are too large, or that the real one lacks, and can choose the wrong order."], "caution": "Some of these results are doubtful; see the notes after them.", "values": {"lines_allowed_by_symmetry": 18, "strongest_line_cm-1": null, "strongest_line_percent_of_area": null, "strongest_line_efficiency_1e-9_per_cm_per_sr": null, "total_efficiency_1e-9_per_cm_per_sr": null, "lines": [{"frequency_cm-1": 90, "symmetry": "Ag", "kinetic_energy_and_motion": "Nb 50%, As 40%"}, {"frequency_cm-1": 102, "symmetry": "Ag", "kinetic_energy_and_motion": "As 44%, Nb 32%, Fe 25%"}, {"frequency_cm-1": 105, "symmetry": "B1g", "kinetic_energy_and_motion": "Nb 59%, As 38%"}, {"frequency_cm-1": 120, "symmetry": "B2g", "kinetic_energy_and_motion": "Nb 69%, As 30%"}, {"frequency_cm-1": 161, "symmetry": "B3g", "kinetic_energy_and_motion": "Fe 57%, As 31%"}, {"frequency_cm-1": 168, "symmetry": "B1g", "kinetic_energy_and_motion": "Fe 73%, Nb 19%"}, {"frequency_cm-1": 172, "symmetry": "B3g", "kinetic_energy_and_motion": "Nb 87%"}, {"frequency_cm-1": 172, "symmetry": "B2g", "kinetic_energy_and_motion": "Nb 56%, Fe 25%, As 19%"}, {"frequency_cm-1": 178, "symmetry": "Ag", "kinetic_energy_and_motion": "Nb 66%, Fe 25%"}, {"frequency_cm-1": 191, "symmetry": "B2g", "kinetic_energy_and_motion": "Nb 43%, Fe 39%, As 17%"}, {"frequency_cm-1": 206, "symmetry": "Ag", "kinetic_energy_and_motion": "Fe 61%, Nb 28%"}, {"frequency_cm-1": 207, "symmetry": "B2g", "kinetic_energy_and_motion": "Fe 75%, As 22%; stretches Fe–As"}, {"frequency_cm-1": 235, "symmetry": "B2g", "kinetic_energy_and_motion": "As 49%, Nb 26%, Fe 25%; stretches Fe–As"}, {"frequency_cm-1": 246, "symmetry": "B3g", "kinetic_energy_and_motion": "As 60%, Fe 38%; stretches Fe–As"}, {"frequency_cm-1": 262, "symmetry": "Ag", "kinetic_energy_and_motion": "As 51%, Fe 28%, Nb 20%; stretches Fe–As"}, {"frequency_cm-1": 265, "symmetry": "B2g", "kinetic_energy_and_motion": "As 64%, Fe 34%; stretches Fe–As"}, {"frequency_cm-1": 273, "symmetry": "B1g", "kinetic_energy_and_motion": "As 54%, Fe 23%, Nb 22%; stretches Fe–As"}, {"frequency_cm-1": 281, "symmetry": "Ag", "kinetic_energy_and_motion": "Fe 51%, As 46%; stretches Fe–As"}], "optical_modes_by_where_symmetry_allows_them": {"Raman": "6Ag + 3B1g + 6B2g + 3B3g", "infrared": "5B1u + 2B2u + 5B3u", "neither Raman nor infrared": "3Au"}}, "structure": {"cell": {"a": 6.429, "b": 3.578, "c": 7.654}, "sites": [["Nb", "4c", 0.0412, 0.25, 0.1642], ["Fe", "4c", 0.1305, 0.25, 0.556], ["As", "4c", 0.2586, 0.25, 0.8618]], "relaxed_in": "r²SCAN", "starting_structure": "a calculated one from the Open Quantum Materials Database"}, "ground_state": {"method": "r²SCAN", "program": "dft", "energy_above_hull_meV_per_atom": 135, "magnetic_order": "antiferromagnetic"}, "notes_on_the_results": {"notes": ["In r²SCAN the crystal has no gap, so any laser would be in resonance.", "A separate calculation of its harmonic spectrum, by frozen waves, found no imaginary mode at its own wavevectors.", "The remaining notes are on the crystal's structure and ground state.", "Another structure of this formula, one built by analogy with a form of NbFeSb, in space group F-43m, lies 56 meV per atom below the crystal.", "In its magnetic order, a distortion strains the crystal by up to 0.4% and shifts atoms by up to 0.02 Å, which is averaged out in the structure that is given."]}, "run_times": {"this_property": ["r²SCAN finite-difference Γ-point phonons with their ground state (24 atoms, 240 k-points, spin-polarised): 2.6 h on 16 vCPUs (AMD EPYC)."]}}